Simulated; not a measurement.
{"formula": "Ba2MgP2", "space_group": "Cmc2_1", "property": "large polarons", "method": {"name": "r²SCAN+rVV10, by Fröhlich's model and Feynman's solution of it, from the band masses, the Born charges and the vibrations at Γ, with the response to a field in r²SCAN", "program": "dft", "known_error": "In our tests on six simple semiconductors and halides, the electrons' coupling lay within 20% of the value that follows from measurements in five (listed by Devreese, arXiv:cond-mat/0004497) and was half of it in CuCl (whose measured phonon we took from memory), and holes, edges of d or f bands and compounds of Pb, Bi or Po weren't tested."}, "notes": ["Masses are in electron masses, at the polar phonons' energy from each band edge, and α is the Fröhlich coupling. The model leaves out short-range forces, which can trap a carrier whatever its α.", "Here k is in the reciprocal vectors of the cell that is given.", "The remaining notes are on the crystal's structure and ground state.", "The gap in r²SCAN+rVV10 is typically 20 to 30% too narrow, by our tests."], "caution": "Some of these results are doubtful; see the notes after them.", "structure": {"cell": {"a": 4.468, "b": 16.898, "c": 8.002}, "sites": [["Ba", "4a", 0, 0.0445, 0], ["Ba", "4a", 0, 0.2033, 0.3273], ["Mg", "4a", 0, 0.4074, 0.1397], ["P", "4a", 0, 0.1674, 0.7097], ["P", "4a", 0, 0.4458, 0.8061]], "relaxed_in": "r²SCAN+rVV10", "starting_structure": "a calculated one, made by putting other elements into a structure from the Materials Project or the Crystallography Open Database and relaxing it with the learned potential PET-OMat"}, "values": {"electron_frohlich_coupling": 1.01, "electron_polaron_binding_meV": 33, "electron_polaron_mass_m_e": 0.57, "hole_frohlich_coupling": 1.2, "hole_polaron_binding_meV": 39, "hole_polaron_mass_m_e": 0.81, "mean_longitudinal_polar_phonon_meV": 32}, "ground_state": {"method": "r²SCAN+rVV10", "program": "dft", "energy_above_hull_meV_per_atom": 0, "magnetic_order": "none"}, "notes_on_the_results": {"notes": ["ε∞ is 7.56 and ε₀ is 15.6, and 1/ε∞ − 1/ε₀, as a mean over directions, is 0.0681. The longitudinal polar modes that screen most lie between 21 and 41 meV.", "Electrons, at the zone-boundary point k = (0, 1, 0): the conductivity mass is 0.46, and α uses ⟨√m⟩² = 0.51. Summed over the polar modes, α is 1.01, and with a mean phonon of 32 meV the length √(ħ/2mω) is 15.2 Å. The polaron is bound by 33.0 meV, and its mass is 0.57. With the band's anisotropy, the coupling is taken to add to the polaron's mass as α = 1.13 would in a round band. By direction and band, the masses run from about 0.25 to 0.87 or more, so one mass stands for them only roughly.", "Holes, at Γ: the conductivity mass is 0.62, and α uses ⟨√m⟩² = 0.72. Summed over the polar modes, α is 1.20, and with a mean phonon of 32 meV the length √(ħ/2mω) is 12.8 Å. The polaron is bound by 39.2 meV, and its mass is 0.81. With the band's anisotropy, the coupling is taken to add to the polaron's mass as α = 1.43 would in a round band. By direction and band, the masses run from about 0.29 to 1.3 or more, so one mass stands for them only roughly.", "With so narrow a calculated gap, ε∞ and a light band's mass can be far off, and the polarons' values with them."]}, "run_times": {"this_property": ["r²SCAN+rVV10 finite-difference Γ-point phonons with their ground state (10 atoms, 80 k-points): 95 s on 16 vCPUs (AMD EPYC).", "r²SCAN DFPT permittivity and Born charges with their ground state (10 atoms, 80 k-points, further k-points of its own for the field's response): 37 s on 16 vCPUs (AMD EPYC).", "r²SCAN+rVV10 single point with band energies, 2 runs (10 atoms, 45 k-points, bands at 56 k-points): 8 to 13 s each on 16 vCPUs (AMD EPYC).", "Together these used 41 vCPU-minutes."]}}